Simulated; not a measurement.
{"formula": "Zr4NbAl3", "space_group": "C2/m", "property": "electric field gradients and quadrupole couplings", "method": {"name": "r²SCAN", "program": "dft", "known_error": "In our tests on 74 crystals, none a known magnet or with a U, 83 quadrupole couplings lay typically 10% from the measured ones, but small ones can be far off, and in four salts with nearly degenerate d orbitals Fe's Mössbauer splittings were mostly 1.6 to 3 times too large."}, "notes": ["The gradients are for atoms at rest. Vzz is the tensor's principal value of largest size. A coupling is the size of eQVzz/h, for the isotope's tabulated quadrupole moment Q (Stone, IAEA, INDC(NDS)-0833, 2021). A site's number counts its element's sites in the structure's order.", "The gradients are those of the magnetic state, whose order, uneven filling of the orbitals or slight distortion can give a site a gradient or an asymmetry that the structure's symmetry forbids. Where it makes a site's atoms differ, the largest is given. An NQR line leaves out the hyperfine field of that order, which would split it."], "caution": "Some of these results are doubtful; see the notes after them.", "structure": {"cell": {"a": 15.481, "b": 5.294, "c": 10.932, "beta": 134.66}, "sites": [["Zr", "4g", 0, 0.2507, 0], ["Zr", "4i", 0.078, 0, 0.358], ["Zr", "4i", 0.2804, 0, 0.3536], ["Zr", "4i", 0.4173, 0, 0.1965], ["Nb", "4i", 0.2126, 0, 0.7884], ["Al", "4h", 0, 0.2477, 0.5], ["Al", "4i", 0.1654, 0, 0.9982], ["Al", "4i", 0.3336, 0, 0.6727]], "relaxed_in": "r²SCAN", "starting_structure": "a calculated one from the Alexandria database"}, "values": {"sites": {"Zr1": {"Vzz_1e21_V_per_m2": 24.1, "asymmetry": 0.03, "isotope": "91Zr", "quadrupole_coupling_size_MHz": 103, "highest_NQR_line_MHz": 30.8}, "Zr2": {"Vzz_1e21_V_per_m2": -2.96, "asymmetry": 0.29, "isotope": "91Zr", "quadrupole_coupling_size_MHz": 12.6, "highest_NQR_line_MHz": 3.72}, "Zr3": {"Vzz_1e21_V_per_m2": 2.3, "asymmetry": 0.67, "isotope": "91Zr", "quadrupole_coupling_size_MHz": 9.8, "highest_NQR_line_MHz": 2.74}, "Zr4": {"Vzz_1e21_V_per_m2": -2.91, "asymmetry": 0.03, "isotope": "91Zr", "quadrupole_coupling_size_MHz": 12.4, "highest_NQR_line_MHz": 3.72}, "Nb": {"Vzz_1e21_V_per_m2": -1.29, "asymmetry": 0.66, "isotope": "93Nb", "quadrupole_coupling_size_MHz": 9.96, "highest_NQR_line_MHz": 1.6}, "Al1": {"Vzz_1e21_V_per_m2": 0.95, "asymmetry": 0.72, "Vzz_axis": "along b (towards a neighbouring Al)", "isotope": "27Al", "quadrupole_coupling_size_MHz": 3.37, "highest_NQR_line_MHz": 0.933}, "Al2": {"Vzz_1e21_V_per_m2": 1.13, "asymmetry": 0.43, "Vzz_axis": "along b", "isotope": "27Al", "quadrupole_coupling_size_MHz": 4.02, "highest_NQR_line_MHz": 1.17}, "Al3": {"Vzz_1e21_V_per_m2": 0.69, "asymmetry": 0.28, "Vzz_axis": "along b", "isotope": "27Al", "quadrupole_coupling_size_MHz": 2.44, "highest_NQR_line_MHz": 0.722}}}, "ground_state": {"method": "r²SCAN", "program": "dft", "energy_above_hull_meV_per_atom": 80, "magnetic_order": "antiferromagnetic", "kind_of_order_is_decided_in_this_method": false}, "notes_on_the_results": {"notes": ["By Löwdin's projections, Al1's p orbital along the axis of Vzz holds 0.74 electrons, and the two across it 0.89 each on average; Al2's p orbital along the axis of Vzz holds 0.84 electrons, and the two across it 0.85 each on average; Al3's p orbital along the axis of Vzz holds 0.86 electrons, and the two across it 0.86 each on average. These counts move charge from anions to cations, so they compare only between sites with like neighbours, and to about 0.03 electron. In our tests an imbalance of under 0.2 electron followed the gradient poorly.", "At Zr1, Zr2, Zr3, Zr4 and Nb, a coarser mesh of k-points may change the gradient by up to a quarter, or by 0.04 × 10²¹ V/m² where it is small.", "The remaining notes are on the crystal's structure and ground state.", "Another structure of this formula, one built by analogy with a form of Zr₄NbGa₃, in space group I4/mcm, lies 61 meV per atom below the crystal.", "The magnetic order is undecided, since the lowest states are too close to rank with confidence. DFT often gives a metal weak moments that the real one lacks, so this one's may not be real."]}, "run_times": {"this_property": ["r²SCAN single point with electric field gradients, 2 runs (32 atoms, spin-polarised): 79 s (80 k-points) and 2.2 min (160 k-points) on 16 vCPUs (Intel Xeon).", "r²SCAN single point (32 atoms, 160 k-points, spin-polarised): 3.5 min on 16 vCPUs (Intel Xeon).", "Together these used 1.9 vCPU-hours."]}}